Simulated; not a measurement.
{"formula": "Ca2MgNiGa6", "space_group": "P-3m1", "property": "Bader charges", "method": {"name": "r²SCAN, with Bader's analysis of the density", "program": "our DFT code", "known_error": "In our tests on over 100 crystals, our DFT code's and VASP's mean charges of an element differed by 0.01 e in the median, and by about 0.3 e at most, in perchlorates, where our DFT code's match a calculation with all the electrons."}, "notes": ["A Bader charge is not an oxidation state: in a salt it's usually smaller, and in an alloy it also counts how the atoms share the space.", "Our own script averages the atoms' charges, and gives any maximum of the density on a bond between two like atoms of a non-metal or metalloid to those atoms.", "Electrons between the atoms, as in an electride, count as an atom's unless the density has a maximum there."], "structure": {"cell": {"a": 6.275, "c": 5.769}, "sites": [["Ca", "2d", "1/3", "2/3", 0.1578], ["Mg", "1a", 0, 0, 0], ["Ni", "1b", 0, 0, 0.5], ["Ga", "6i", 0.1961, 0.8039, 0.6726]], "relaxed_in": "r²SCAN", "starting_structure": "a calculated one from the Alexandria database"}, "values": {"mean_charges_e": {"Ca": 1.36, "Mg": 1.53, "Ni": -0.71, "Ga": -0.59}, "mean_basin_volumes_Å3": {"Ca": 14.8, "Mg": 7.1, "Ni": 15.2, "Ga": 24.1}}, "ground_state": {"method": "r²SCAN", "program": "our DFT code", "energy_above_hull_meV_per_atom": 91, "magnetic_order": "none"}, "run_times": {"this_property": ["Our DFT code, r²SCAN single point with Bader charges (10 atoms, 576 k-points): 31 s on 4 vCPUs (AMD EPYC)."]}}